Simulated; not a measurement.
{"formula": "MnPdPtCu", "space_group": "F-43m", "property": "altermagnetism and spin splitting", "method": {"name": "r²SCAN", "program": "dft", "known_error": "Its classing of a given order agreed with a second analysis for all 137 antiferromagnets in our tests, so it is as sure as the calculated order and structure."}, "notes": ["These values belong to the calculated collinear order, which may well not be the real one, and another order would have others.", "The values leave out spin–orbit coupling.", "The remaining notes are on the crystal's structure and ground state.", "r²SCAN can give a metal moments that are too large, or that the real one lacks, and can choose the wrong order."], "caution": "The crystal's structure or ground state is in some doubt; see the notes after the results.", "values": {"is_altermagnet": false, "largest_spin_moment_within_a_sphere_μB": 4.05}, "structure": {"cell": {"a": 6.082}, "sites": [["Mn", "4a", 0, 0, 0], ["Pd", "4c", 0.25, 0.25, 0.25], ["Pt", "4d", 0.75, 0.75, 0.75], ["Cu", "4b", 0.5, 0.5, 0.5]], "relaxed_in": "r²SCAN", "starting_structure": "a calculated one from the Alexandria database"}, "ground_state": {"method": "r²SCAN", "program": "dft", "energy_above_hull_meV_per_atom": 33, "magnetic_order": "antiferromagnetic"}, "notes_on_the_results": {"notes": ["In the calculated order, spins are opposed in 1/4 of the Mn–Mn pairs at 4.30 Å and in half at 6.08 Å. The real crystal's pattern can be another.", "It isn't an altermagnet, since a translation takes one spin's atoms to the other's, which makes the two spins' bands the same at every k-point. None of the orders that were searched is one.", "The remaining notes are on the crystal's structure and ground state.", "A non-collinear magnetic order, of which none was calculated, is likely to be lower.", "In its magnetic order, a distortion shifts atoms by up to 0.01 Å, which is averaged out in the structure that is given."]}}